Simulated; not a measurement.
{"formula": "Mn3O4", "space_group": "I4_1/amd", "property": "the electronic and static permittivities, Born charges and optical vibrations at Γ", "method": {"name": "the dielectric response, starting from the crystal as relaxed in r²SCAN0", "program": "our DFT code", "run_in": "r²SCAN, with HSE06's ε∞", "as_run": ["A magnet's response isn't set up here in r²SCAN0, so the crystal was relaxed again in r²SCAN. Its cell is then 0.3% larger, and its gap on the k-mesh is 1.22 eV."], "in_general": "Perturbation theory gives the electronic permittivity and, except in most magnets, the Born charges. Where it can't take the ground state's functional, another stands in. Harmonic vibrations give the ions' part. Against measurements, r²SCAN's electronic permittivity was typically 5% off (HSE06's 2%), at worst 31% high or 66% low, and the top frequency 3%. Across 120 crystals, r²SCAN's static permittivity was typically 4% off below 20, and 21% above. Our DFT code gives the electrons' response and force constants. A repeat uses VASP. Our own scripts take slopes where runs give only forces or Berry phases, impose symmetry and sum rules, find the modes, and apply Gonze and Lee's formulas.", "caveats": ["Our DFT code calculated the vibrations at Γ and the Born charges in r²SCAN, from the forces and the Berry phases with atoms moved, for the relaxed crystal, in its magnetic order and averaged over that order's domains. Perturbation theory here doesn't take that functional with spin, so the electronic permittivity is HSE06's, on the same structure. In our tests HSE06's electronic permittivity was 5% below the measured one in MnO, and 7 to 25% below PBEsol+U's in four oxides."]}, "notes": ["A magnet's response isn't set up here in r²SCAN0, so the crystal was relaxed again in r²SCAN. Its cell is then 0.3% larger, and its gap on the k-mesh is 1.22 eV.", "Our DFT code calculated the vibrations at Γ and the Born charges in r²SCAN, from the forces and the Berry phases with atoms moved, for the relaxed crystal, in its magnetic order and averaged over that order's domains. Perturbation theory here doesn't take that functional with spin, so the electronic permittivity is HSE06's, on the same structure. In our tests HSE06's electronic permittivity was 5% below the measured one in MnO, and 7 to 25% below PBEsol+U's in four oxides."], "structure": {"origin_choice": 2, "cell": {"a": 5.738, "c": 9.423}, "sites": [["Mn", "4a", 0, 0.75, 0.125], ["Mn", "8d", 0, 0, 0.5], ["O", "16h", 0, 0.0291, 0.2584]], "relaxed_in": "r²SCAN0", "starting_structure": "a measured one from the Crystallography Open Database"}, "values": {"electronic_permittivity": "4.74 (in HSE06, on the structure from r²SCAN)", "static_permittivity": 11.3, "refractive_index": "2.177 (in HSE06, on the structure from r²SCAN)", "birefringence": "0.29 (in HSE06, on the structure from r²SCAN)", "lowest_optical_vibration_at_Γ_in_cm⁻¹": "120 (in r²SCAN)", "highest_vibration_at_Γ_without_the_longitudinal_shift_in_cm⁻¹": "629 (in r²SCAN)", "highest_vibration_at_Γ_with_the_longitudinal_shift_in_cm⁻¹": 708}, "notes_on_the_results": {"notes": ["Electronic permittivity ε∞, with the ions held: 5.15 in the plane of a and b and 3.92 along c, with a mean of 4.74. Well below the gap and above the vibrations, the mean gives a refractive index of 2.177, and the birefringence is 0.290, with the lower index for a field along c.", "Born charges in e, as means over directions: Mn1 +2.27, Mn2 +3.06 (principal values +2.20, +2.21 and +4.76), O −2.10 (principal values −2.58, −2.09 and −1.62).", "Static permittivity, with the ions free and the cell held: 11.2 in the plane of a and b and 11.7 along c, with a mean of 11.3. Of the 6.59 that the ions add to the mean, 2.54 comes from the vibration at 480 cm⁻¹ (kinetic energy 67% O and 33% Mn), 2.07 from that at 276 cm⁻¹ (71% O and 29% Mn) and 0.54 from that at 232 cm⁻¹ (51% O and 49% Mn). The lowest vibration that adds 0.1 or more is at 120 cm⁻¹ (82% Mn and 18% O), and adds 0.11. The polar vibrations' mean frequency, weighted by what each adds and taken over inverse squares, is 298 cm⁻¹.", "Optical vibrations at Γ, without the longitudinal shift, run from 120 to 629 cm⁻¹, and number 39. The lowest one's kinetic energy is 82% Mn and 18% O, and the highest one's 100% O. With the field that a long polar wave brings, the highest frequency in any direction is 708 cm⁻¹, and that vibration's kinetic energy is 70% O and 30% Mn.", "For comparison, the crystal was relaxed again and calculated wholly in PBEsol, with a U of 3.9 eV on Mn. Its volume there is 2.0% larger. That gives a mean electronic permittivity of 5.70 and a static one of 11.7, with the lowest vibration at 121 cm⁻¹."]}, "run_times": {"this_calculation": ["Our DFT code, r²SCAN single point (14 atoms, 4×4×4 k-mesh, spin-polarised): 24 s on 4 vCPUs (AMD EPYC).", "Our DFT code, r²SCAN single point (14 atoms, 245 k-points, spin-polarised): 36 s on 16 vCPUs (Intel Xeon).", "Our DFT code, r²SCAN relaxation (14 atoms, 4×4×4 k-mesh, spin-polarised, 6 steps): 59 s on 16 vCPUs (Intel Xeon).", "Our DFT code, r²SCAN single point with band energies, 3 runs (14 atoms, 245 k-points, spin-polarised): from 38 s (bands at 137 k-points) to 65 s (bands at 55 k-points) on 16 vCPUs, summing to 2.7 min.", "Our DFT code, r²SCAN finite-difference Γ-point phonons with their ground state (14 atoms, 144 k-points, spin-polarised): 13 min on 16 vCPUs (AMD EPYC).", "Our DFT code, r²SCAN single point with Berry-phase polarisation, 22 runs (14 atoms, 7×7×7 k-mesh, spin-polarised): 63 s to 3.3 min each on 16 vCPUs, summing to 46 min.", "Our DFT code, HSE06 single point (14 atoms, 4×4×4 k-mesh, spin-polarised): 1.9 min on 16 vCPUs (AMD EPYC).", "Our DFT code, HSE06 DFPT permittivity and Born charges with their ground state (14 atoms, 4×4×4 k-mesh, 4×4×4 k-mesh for the field's response in a reduced basis, 3×3×3 k-mesh for the exact exchange in that response, spin-polarised): 29 min on 32 vCPUs (AMD EPYC).", "Our DFT code, PBEsol+U single point, 4 runs (14 atoms, spin-polarised): from 7 s (32 k-points, light settings) to 16 s (4×4×4 k-mesh) on 4 vCPUs (AMD EPYC), summing to 45 s.", "Our DFT code, PBEsol+U single point (14 atoms, 245 k-points, spin-polarised): 35 s on 16 vCPUs (AMD EPYC).", "Our DFT code, PBEsol+U search for the lowest filling of the orbitals, 2 runs (14 atoms, 16 k-points, spin-polarised, light settings): 4 to 5 s each on 4 vCPUs (AMD EPYC).", "Our DFT code, PBEsol+U relaxation (14 atoms, 4×4×4 k-mesh, spin-polarised, 6 steps): 26 s on 16 vCPUs (AMD EPYC).", "Our DFT code, PBEsol+U single point with band energies, 3 runs (14 atoms, 245 k-points, spin-polarised): from 22 s (bands at 73 k-points) to 27 s (bands at 137 k-points) on 16 vCPUs (AMD EPYC), summing to 71 s.", "Our DFT code, PBEsol+U DFPT Γ-point phonons, permittivity and Born charges with their ground state (14 atoms, 144 k-points, 288-point k-mesh for the field's response in a reduced basis, spin-polarised): 15 min on 16 vCPUs (AMD EPYC).", "Together these used 38 vCPU-hours."]}}